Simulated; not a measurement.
{"formula": "Pd2Pt5Cu", "space_group": "I4/mmm", "property": "electric field gradients and quadrupole couplings", "method": {"name": "r²SCAN", "program": "our DFT code", "known_error": "These runs use's own PAW data, which differ from the ground state's."}, "notes": ["The gradients are for atoms at rest. Vzz is the tensor's principal value of largest size. A coupling is the size of eQVzz/h, for the isotope's tabulated quadrupole moment Q (Stone, IAEA, INDC(NDS)-0833, 2021). A site's number counts its element's sites in the structure's order.", "Spin–orbit coupling is left out, which can move the gradients at and beside Pt. In our tests it moved some heavy elements' by next to nothing, and Bi's in Bi₂Se₃ by over half."], "caution": "Some of these results are doubtful; see the notes after them.", "structure": {"cell": {"a": 3.876, "c": 15.698}, "sites": [["Pd", "4e", 0, 0, 0.2471], ["Pt", "2a", 0, 0, 0], ["Pt", "8g", 0, 0.5, 0.1215], ["Cu", "2b", 0, 0, 0.5]], "relaxed_in": "r²SCAN", "starting_structure": "a calculated one from the Alexandria database"}, "values": {"sites": {"Pd": {"Vzz_1e21_V_per_m2": -0.01}, "Pt1": {"Vzz_1e21_V_per_m2": 0.46, "asymmetry": 0.0, "Vzz_axis": "along c"}, "Pt2": {"Vzz_1e21_V_per_m2": -0.67, "asymmetry": 0.24, "Vzz_axis": "at right angles to c"}, "Cu": {"Vzz_1e21_V_per_m2": 0.18, "asymmetry": 0.0, "isotope": "63Cu", "quadrupole_coupling_size_MHz": 0.947, "highest_NQR_line_MHz": 0.474}}}, "ground_state": {"method": "r²SCAN", "program": "our DFT code", "energy_above_hull_meV_per_atom": 0, "magnetic_order": "none"}, "notes_on_the_results": {"notes": ["At Pt1, a coarser mesh of k-points changes the gradient by 14%.", "At Pt2, a coarser mesh of k-points changes the gradient by 17%.", "By Löwdin's projections in our DFT code, Pt1's d orbitals hold 8.94 electrons, and dxy + dx²−y² − (dxz + dyz)/2 − dz² is +0.15, with z along the axis of Vzz; Pt2's d orbitals hold 8.98 electrons, and dxy + dx²−y² − (dxz + dyz)/2 − dz² is −0.05, with z along the axis of Vzz. These counts move charge from anions to cations, so they compare only between sites with like neighbours, and to about 0.03 electron. A positive imbalance makes Vzz more positive, but uneven p orbitals, which aren't counted, often outweigh it.", "The gradient at Pd, Pt1 and Pt2 is what is left of large parts that cancel. In our repeats of gradients over 0.3 × 10²¹ V/m² that passed our other checks, our DFT code's and VASP's sizes differed by over a quarter at 3 of 36 sites of Pd.", "At Pd and Cu, a coarser mesh of k-points may change the gradient by up to a quarter, or by 0.04 × 10²¹ V/m² where it is small.", "We haven't compared a gradient at Pt1 and Pt2 with measurement, so the known error doesn't cover it.", "At Pd the asymmetry comes out as 0.00, and 105Pd's coupling and highest NQR line as 0.109 and 0.033 MHz. Only Vzz is given as a value, and it shows only that the gradient is near zero, since in a metal so small a one may be mostly the k-mesh's noise."]}, "run_times": {"this_property": ["Our DFT code, r²SCAN single point with electric field gradients (8 atoms, 3,456 k-points): 73 s on 4 vCPUs (Intel Xeon).", "Our DFT code, r²SCAN single point with electric field gradients on a coarser k-mesh as a check (8 atoms, 1,600 k-points): 82 s on 4 vCPUs (Intel Xeon).", "Our DFT code, r²SCAN single point (8 atoms, 800 k-points): 24 s on 4 vCPUs (AMD EPYC).", "Together these used 12 vCPU-minutes."]}}